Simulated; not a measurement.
{"formula": "MnCo3C", "space_group": "Pm-3m", "property": "plasma frequency and Fermi velocity", "method": {"name": "r²SCAN", "program": "The DFT code and BoltzTraP2 26.3.1", "known_error": "In our tests on 28 metals, its plasma frequencies missed the measured ones by 13% in the median and were mostly too high, most of all in the magnets Fe and FeSn, at 1.7 and 2.6 times the measured."}, "notes": ["BoltzTraP2 interpolated the bands from 146 irreducible k-points. The sums over the Fermi surface are at 300 K, without spin–orbit coupling. The plasma frequency is Drude's, unscreened. All electrons are taken to have one mean free path λ, which isn't calculated. Correlations that make electrons heavier are left out.", "These are the figures of the magnetic order that is given, and can change much with that order.", "The remaining notes are on the crystal's structure and ground state.", "r²SCAN puts the magnetic metals Cr, Fe and Co too low in energy beside many of their compounds, so one that has been made can seem unstable, most of all where that element is among its competing phases.", "A non-collinear magnetic order, of which none was calculated, may be lower.", "r²SCAN can give a metal moments that are too large, or that the real one lacks, and can choose the wrong order."], "values": {"plasma_frequency_eV": 3.58, "rms_fermi_velocity_1e5_m_per_s": 3.44, "resistivity_times_mean_free_path_1e-16_ohm_m2": 14.0, "spin_polarisation_of_current_percent": 74}, "structure": {"cell": {"a": 3.749}, "sites": [["Mn", "1a", 0, 0, 0], ["Co", "3c", 0, 0.5, 0.5], ["C", "1b", 0.5, 0.5, 0.5]], "relaxed_in": "r²SCAN", "starting_structure": "a calculated one from the Alexandria database"}, "ground_state": {"method": "r²SCAN", "program": "dft", "energy_above_hull_meV_per_atom": 116, "magnetic_order": "ferromagnetic"}, "notes_on_the_results": {"notes": ["The mean plasma frequency is 3.34 eV for the majority spin and 1.30 eV for the minority spin, which add in squares. In these sums the two spins have 0.34 and 0.10 states per eV and atom, with root-mean-square velocities of 3.63 and 2.66 × 10⁵ m/s. With one relaxation time, the current's spin polarisation is 74%, in favour of the majority spin."]}, "run_times": {"this_property": ["r²SCAN single point with band energies, 3 runs (5 atoms, 13×13×13 k-mesh, spin-polarised): from 14 s (bands at 60 k-points) to 25 s (bands at 320 k-points) on 4 vCPUs, summing to 54 s.", "BoltzTraP2, band interpolation and Boltzmann transport, 2 runs (5 atoms, 8 bands): 6 s (60 irreducible k-points) and 8 s (146 irreducible k-points) on 4 vCPUs (AMD EPYC).", "Together these used 4.5 vCPU-minutes."]}}